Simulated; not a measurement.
{"formula": "Ca4MgZn", "space_group": "P4/mmm", "property": "optical response and colour of a metal", "method": {"name": "r²SCAN", "program": "dft", "known_error": "In our tests on 21 metals, its reflectance near 633 nm missed the measured one by 4 percentage points in the median, but by 19 to 28 in copper, TiN and AuAl₂, and in an earlier test by 38 in VN."}, "notes": ["The spectrum is that of independent particles, without local fields or spin–orbit coupling. The free electrons' damping isn't calculated, but taken as 0.1 eV. The transitions between bands are smeared by 0.1 eV, and their lifetimes, which would smooth peaks and dips, are left out.", "A reflectance is a flat surface's at normal incidence, and the colour is that of its mirror reflection in daylight. They and ε are means over polarisations. The film is free-standing and has that mean ε, and the sunlight is AM1.5G. The sphere is far smaller than the wavelength, and a value for a range is a mean over photon energy. The dip is the lowest clear local minimum from 390 to 750 nm, and its place is only rough.", "The lowest plasmon is taken as the first energy at which ε₁ rises through zero with an ε₂ under 2, or under 5 if that zero is sharp. The strongest peak of energy loss can lie far higher. Over 8 eV ε₁ often grazes zero, so the plasmon can be many eV wide, and another zero could have counted. Its energy hasn't been tested against measurement."], "structure": {"cell": {"a": 3.79, "c": 13.662}, "sites": [["Ca", "2g", 0, 0, 0.3727], ["Ca", "2h", 0.5, 0.5, 0.156], ["Mg", "1a", 0, 0, 0], ["Zn", "1d", 0.5, 0.5, 0.5]], "relaxed_in": "r²SCAN", "starting_structure": "a calculated one from the Alexandria database"}, "values": {"unscreened_plasma_energy_of_free_electrons_eV": 4.34, "least_unscreened_plasma_energy_over_polarisations_eV": 4.13, "polarisation_of_plasmon_and_onset": "none, as they are those of the mean ε", "lowest_plasmon_eV": 9.58, "interband_onset_eV": null, "reflectance_percent": {"450 nm": 51, "550 nm": 67, "633 nm": 79, "650 nm": 80}, "permittivity_at_633_nm": {"ε1": -9.6, "ε2": 4.3}, "dip_in_reflectance": {"wavelength_nm": 460, "reflectance_percent": 50}, "interband_ε2": {"0.5 eV": 57, "0.75 eV": 27, "1 eV": 19, "1.25 eV": 16, "1.5 eV": 11, "2 eV": 3.8, "3 eV": 3.3, "5 eV": 2.8}, "plasmonic_quality_−ε1/ε2_at_633_nm": 2.2, "colour_CIELAB": {"L*": 86, "a*": 5, "b*": 14, "C*": 15}, "sunlight_absorbed_by_an_opaque_piece_percent": 27, "daylight_through_a_10_nm_film_percent": 60, "width_of_hyperbolic_range_eV": 0.0, "absorption_of_a_small_sphere_in_water_um2_per_um3": {"400 to 700 nm": 53, "700 to 1350 nm": 4.6}, "mean_interband_ε2_from_800_to_2500_nm": 23}, "ground_state": {"method": "r²SCAN", "program": "dft", "energy_above_hull_meV_per_atom": 17, "magnetic_order": "none"}, "notes_on_the_results": {"notes": ["The free electrons' plasma energy is 4.34 eV (4.4 across c and 4.1 along c). With the transitions between bands, the lowest plasmon lies at 9.58 eV, where the mean ε₁ rises through zero and ε₂, with the free electrons' part, is 0.33.", "Up to 8 eV, the mean ε₂ of the transitions between bands has a local peak of 4.8 at 2.7 eV. It is already over 1 at 0.3 eV, the lowest energy that is looked at, so no onset is given. A clear window, in which it stays under 1 just above the plasmon, is looked for only where the plasmon lies under 5 eV.", "Between 0.5 and 5 eV, a small sphere of it in water absorbs with its most prominent peak at 3.11 eV, where its cross-section for each volume is 107 μm² per μm³ and ε is −3.2 + 2.8i for the polarisation that absorbs most. The sphere's plasmon needs ε₁ near −3.5 and a small ε₂.", "From 4.48 eV to 4.79 eV, ε₁ is negative for one polarisation and positive for another. But to count as hyperbolic it has to be larger in size than ε₂ in both, and no such range is 0.05 eV wide. Within that stretch it comes nearest at 4.60 eV, where ε is −1.2 + 2.8i across c and 0.35 + 3.2i along c.", "The remaining notes are on the crystal's structure and ground state.", "The crystal lies 17 meV per atom above another structure of this formula, one built by analogy with a form of Ca₄MgAu, in space group F-43m."]}, "run_times": {"this_property": ["r²SCAN single point with independent-particle optics (6 atoms, 288 k-points, 106 bands, k·p interpolation between the k-points): 74 s on 4 vCPUs (AMD EPYC)."]}}